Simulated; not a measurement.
{"formula": "Na2TiO3", "space_group": "C2/c", "property": "large polarons", "method": {"name": "r²SCAN, by Fröhlich's model and Feynman's solution of it, from the band masses, the Born charges and the vibrations at Γ", "program": "dft", "known_error": "In our tests on six simple semiconductors and halides, the electrons' coupling lay within 20% of the value that follows from measurements in five (listed by Devreese, arXiv:cond-mat/0004497) and was half of it in CuCl (whose measured phonon we took from memory), and holes, edges of d or f bands and compounds of Pb, Bi or Po weren't tested."}, "notes": ["Masses are in electron masses, at the polar phonons' energy from each band edge, and α is the Fröhlich coupling. The model leaves out short-range forces, which can trap a carrier whatever its α.", "Here k is in the reciprocal vectors of the cell that is given.", "The remaining notes are on the crystal's structure and ground state.", "In a wide-gap oxide of Ti, V, Nb, Ta, Mo or W, the gap in r²SCAN is typically 0 to 15% below the measured edge of absorption, by our tests."], "caution": "Some of these results are doubtful; see the notes after them.", "values": {"electron_frohlich_coupling": 4.68, "electron_polaron_binding_meV": 352, "electron_polaron_mass_m_e": 11, "hole_frohlich_coupling": 4.45, "hole_polaron_binding_meV": 334, "hole_polaron_mass_m_e": 9.9, "mean_longitudinal_polar_phonon_meV": 71}, "structure": {"cell": {"a": 9.891, "b": 6.445, "c": 5.531, "beta": 115.64}, "sites": [["Na", "8f", 0.1651, 0.0828, 0.0637], ["Ti", "4e", 0, 0.4161, 0.25], ["O", "4e", 0, 0.1415, 0.25], ["O", "8f", 0.1364, 0.4483, 0.065]], "relaxed_in": "r²SCAN", "starting_structure": "a calculated one from the Materials Cloud three-dimensional crystals database, as copied in the data set Massive Atomic Diversity"}, "ground_state": {"method": "r²SCAN", "program": "dft", "energy_above_hull_meV_per_atom": 0, "magnetic_order": "none"}, "notes_on_the_results": {"notes": ["ε∞ is 3.06 and ε₀ is 9.51, and 1/ε∞ − 1/ε₀, as a mean over directions, is 0.209. The longitudinal polar modes that screen most lie between 43 and 103 meV.", "Electrons, at a point near k = (0.47, 0, −0.24): the conductivity mass is 3.2, and α uses ⟨√m⟩² = 2.5. Summed over the polar modes, α is 4.68, and with a mean phonon of 70 meV the length √(ħ/2mω) is 4.6 Å. The polaron is bound by 352 meV, and its mass is 11. So heavy a carrier, with so short a length, may really be a small polaron, which this model doesn't describe.", "Holes, at Γ: the conductivity mass is 2.7, and α uses ⟨√m⟩² = 2.3. Summed over the polar modes, α is 4.45, and with a mean phonon of 70 meV the length √(ħ/2mω) is 4.8 Å. The polaron is bound by 334 meV, and its mass is 9.9. With the band's anisotropy, the coupling adds to the polaron's mass, to first order, as α = 5.39 would in a round band. By direction and band, the masses run from about 1.1 to 5.5 or more, so one mass stands for them only roughly. So heavy a carrier, with so short a length, may really be a small polaron, which this model doesn't describe. The band is no ellipsoid, and by a rough estimate its warping could change the polaron's mass by a tenth to a fifth. Another valley at the zone-boundary point k = (1, 0, 0), 0.09 eV further from the gap, is left out.", "Each band within 0.12 eV of an edge is calculated out to 0.4 Å⁻¹ from it, and interpolated smoothly between the calculated directions. The conductivity mass is from the carriers' mean squared speed in those bands, by Boltzmann's weights. Their kT is set to two fifths of the phonons' energy, so that a parabolic band's current would be carried at that energy.", "For the coupling and the range of masses, a band is taken as a parabola in each direction, which understates α and the polaron's mass where it flattens further out. Where it doesn't reach the phonons' energy, the parabola is fitted where it comes nearest to that, and is rough. In the coupling, a split-off band counts by its Boltzmann factor at 300 K, or is left out if it's over 0.04 eV away and flat in some direction. A polaron's mass is the conductivity mass times the factor that Feynman's whole solution gives for the ellipsoid that best fits its band."]}, "run_times": {"this_property": ["r²SCAN DFPT Γ-point phonons, permittivity and Born charges with their ground state (12 atoms, 60 k-points, further k-points of its own for the field's response): 20 s on 16 vCPUs (Intel Xeon).", "r²SCAN single point with band energies, 2 runs (12 atoms, 60 k-points): 7 s (bands at 197 k-points) and 7 s (bands at 105 k-points) on 16 vCPUs (Intel Xeon).", "r²SCAN single point with band energies, 4 runs (12 atoms, 60 k-points): from 6 s (bands at 1 k-point) to 9 s (bands at 20 k-points) on 4 vCPUs (Intel Xeon), summing to 29 s.", "r²SCAN single point with band energies (12 atoms, 60 k-points, bands at 15 k-points): 6 s on 4 vCPUs (Intel Xeon).", "Together these used 11 vCPU-minutes."]}}